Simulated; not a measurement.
{"material": "amorphous W₄₀Ni₂₅P₂₅Si₁₀", "nominal_atomic_percent": {"Ni": 25.0, "P": 25.0, "Si": 10.0, "W": 40.0}, "how_its_cells_were_made": "The learned potential PET-MAD-S 1.6 cooled 6 melts of about 100 atoms (starting temperature 2200 to 2500 K) at 24 to 28 K/ps, with its pressure corrected to DFT's, to 45% of their starting temperature, and then to 300 K in a few ps. VASP, in r²SCAN at one k-point, without spin, then relaxed each glass's atoms and volume at 0 K. So fast a quench leaves more disorder than a real glass has, and the composition may really crystallise or unmix.", "cell": "Number 1 of 6. One cell's values scatter about the glass's.", "atoms_in_the_cell": {"Ni": 24, "P": 24, "Si": 10, "W": 39}, "structure": {"method": "A learned potential's quench, relaxed in r²SCAN by VASP.", "cubic_cell_side_angstrom": 10.96, "positions_angstrom": {"Ni": [[10.92, 0.87, 8.41], [4.38, 9.33, 1.87], [2.74, 1.17, 5.0], [2.52, 4.93, 2.2], [4.89, 9.57, 4.68], [10.25, 10.27, 5.03], [2.48, 8.12, 8.85], [6.95, 4.07, 2.85], [0.6, 4.87, 5.02], [2.67, 9.92, 3.87], [7.66, 8.87, 1.47], [1.14, 2.77, 6.74], [9.64, 6.44, 4.66], [0.28, 1.54, 4.25], [3.63, 7.15, 3.12], [8.71, 0.8, 3.86], [10.26, 1.83, 2.0], [2.99, 9.63, 10.8], [9.44, 5.38, 8.03], [10.04, 10.47, 10.42], [4.75, 2.34, 3.6], [5.79, 4.09, 4.97], [4.71, 3.76, 1.5], [2.68, 3.56, 4.33]], "P": [[0.76, 3.42, 3.15], [8.34, 3.81, 9.07], [6.08, 8.43, 2.86], [4.6, 0.51, 5.89], [1.14, 8.87, 5.05], [6.24, 2.2, 1.91], [7.75, 5.34, 4.69], [10.0, 7.88, 3.08], [3.69, 0.96, 10.83], [4.92, 4.92, 10.6], [0.48, 7.47, 9.37], [3.62, 7.76, 5.16], [8.88, 9.37, 6.6], [0.66, 2.81, 9.22], [6.31, 8.67, 6.04], [7.25, 1.78, 7.33], [0.82, 9.69, 0.51], [10.15, 3.8, 6.49], [2.35, 4.57, 6.5], [3.97, 0.36, 2.85], [8.13, 9.44, 10.45], [3.28, 7.58, 1.03], [10.41, 6.78, 6.73], [4.32, 9.44, 8.83]], "Si": [[7.04, 2.21, 4.51], [7.53, 7.01, 0.03], [1.74, 10.4, 8.88], [1.19, 0.14, 2.61], [6.76, 1.6, 10.06], [0.96, 0.5, 6.27], [9.06, 3.75, 1.66], [5.53, 5.23, 6.79], [1.73, 6.49, 4.04], [4.39, 4.88, 3.44]], "W": [[9.82, 10.16, 2.31], [10.1, 7.9, 0.54], [4.14, 2.95, 6.44], [2.93, 3.47, 10.53], [3.0, 9.83, 6.69], [9.48, 1.48, 6.29], [7.82, 6.94, 6.59], [0.22, 9.18, 7.33], [1.86, 6.99, 6.58], [10.88, 5.7, 2.35], [7.06, 3.83, 0.19], [5.36, 0.62, 8.19], [2.86, 1.86, 8.5], [5.74, 10.35, 10.73], [6.36, 10.91, 2.9], [9.53, 2.16, 10.36], [6.76, 8.95, 8.41], [0.99, 5.13, 8.69], [8.18, 6.3, 2.36], [4.64, 7.48, 7.3], [8.06, 0.63, 0.99], [9.46, 5.38, 10.68], [5.88, 6.8, 4.52], [1.57, 6.2, 0.07], [1.2, 1.01, 10.92], [8.41, 0.13, 8.59], [0.56, 3.75, 0.63], [4.86, 7.39, 10.17], [9.36, 3.58, 4.16], [8.12, 8.9, 4.16], [7.04, 10.91, 5.81], [2.61, 2.21, 1.96], [3.65, 5.39, 8.56], [5.59, 3.36, 8.64], [7.75, 3.92, 6.7], [6.85, 5.95, 8.88], [9.17, 7.82, 8.84], [1.29, 8.35, 2.4], [5.57, 6.35, 1.58]]}}, "density": {"method": "The volume that VASP's r²SCAN gave after the learned potential's quench.", "known_error": "Against 31 measured amorphous metals it was 3% high on average, and its root-mean-square error in a change was 9%.", "g_per_cm3": 12.1}, "resistivity": {"method": "Calculated by the Kubo–Greenwood formula, in r²SCAN without spin, by our plane-wave PAW DFT code, at 500 eV on a shifted 3×3×3 mesh. The formula's delta function is broadened to a half-width of 0.1 eV at 1/e of its height. The conductivity is averaged over the axes. The structure is VASP's relaxed one, with no thermal motion, so the temperature enters only by the Fermi function. Spin–orbit coupling, localisation beyond the cell, and a real sample's impurities, voids and surfaces are left out.", "known_error": "It narrowly missed our bar on 93 measured amorphous metals with under 40% of Mn, Fe and Co. It was about 10% low on average, and the root-mean-square error of the logarithm was 26% (32% among films), against 53% for one constant. By a split made afterwards, the 71 that are based on transition metals give 21% against 28%, with 83% of clearly different pairs in the right order, where our bar is 85%. All ten that measure over 300 µΩ cm came out at 0.4 to 0.7 of that. Only one of the 93 held nitrogen, and none was a boride or phosphide of an early transition metal.", "at_300_k_microohm_cm": 192.0, "at_other_broadenings_microohm_cm": {"0.05 eV": 192.0, "0.2 eV": 197.0, "0.4 eV": 190.0}, "notes_on_the_results": {"cautions": ["Among the checked alloys that were calculated at 100 to 200 µΩ cm, one constant did as well as this method (22%), so a small difference from another such alloy may not be real."]}}, "density_of_states": {"method": "Our sums over the same levels, in r²SCAN without spin, by our plane-wave PAW DFT code, each broadened by exp(−x²/s²) with s = 0.15 eV, and counting both spins.", "known_error": "It wasn't checked against measurements. A measured Sommerfeld coefficient is larger than the bare one, by the electrons' coupling to vibrations and spins.", "at_the_fermi_level_per_ev_and_atom": 0.53}, "run_times": ["r²SCAN ground state and Kubo–Greenwood sums in our DFT code (97 atoms): 169 s on 16 vCPUs (AMD EPYC)."]}